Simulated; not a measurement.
{"formula": "SrCaPd2Zn2", "space_group": "P-3m1", "property": "relaxed structure and formation energy", "method": {"name": "r²SCAN", "program": "dft", "known_error": "On alloys and other crystals with few anions or none in our tests, it missed measured formation enthalpies by 0.05 eV per atom and volumes by 1.5% on average. Its competing phases and elements may have used any of our builds. Put on one zero, their energies agreed within 0.13 meV per atom in nine of ten, but about one magnetic run in fifty ended in another state."}, "notes": ["A learned potential took the relaxation's first steps, and DFT finished it. No distortion of lower symmetry was looked for, except any that an order of spins or orbitals brings, so the crystal may be unstable against one.", "The hull is built from a list of measured and predicted phases of these elements, in the same method. Most of those were relaxed by a learned potential and then loosely by DFT, which in a few left the potential's cell as it was.", "In our tests the cohesive energies of 22 transition metals missed by 0.4 eV per atom on average, and a compound carries its elements' errors in proportion.", "The states at the Fermi level are averaged over about 0.1 eV.", "Our list of phases has no other structure of this formula, so none was compared."], "structure": {"cell": {"a": 4.382, "c": 8.071}, "sites": [["Sr", "1a", 0, 0, 0], ["Ca", "1b", 0, 0, 0.5], ["Pd", "2d", "1/3", "2/3", 0.2743], ["Zn", "2d", "1/3", "2/3", 0.7254]], "relaxed_in": "r²SCAN", "before_relaxation": {"source": "a calculated one from the Alexandria database", "space_group": "P-3m1", "cell": {"a": 4.413, "c": 8.19}, "sites": [["Sr", "1a", 0, 0, 0], ["Ca", "1b", 0, 0, 0.5], ["Pd", "2d", "1/3", "2/3", 0.2705], ["Zn", "2d", "1/3", "2/3", 0.7283]]}}, "values": {"formation_energy_eV_per_atom": -0.585, "energy_above_hull_meV_per_atom": 22, "cohesive_energy_eV_per_atom": 3.09, "band_gap_eV": 0.0, "states_at_fermi_level_per_eV_per_atom": 0.37, "unenhanced_sommerfeld_coefficient_mJ_per_K2_per_mol_of_atoms": 0.87, "density_g_per_cm3": 5.83, "volume_Å3_per_atom": 22.37, "magnetic_order": "none", "dimensions_of_bonding": 3, "is_polar": false, "nearest_neighbours_Å": {"Pd–Zn": 2.53, "Ca–Zn": 3.12, "Sr–Pd": 3.36}, "neighbours": {"Sr": "6 Pd at 3.36 Å and 6 Zn at 3.36 Å", "Ca": "6 Zn at 3.12 Å and 6 Pd at 3.12 Å", "Pd": "3 Zn at 2.53 Å, 3 Ca at 3.12 Å and 3 Sr at 3.36 Å", "Zn": "3 Pd at 2.53 Å, 3 Ca at 3.12 Å and 3 Sr at 3.36 Å"}, "lowest_mixture_of_other_formulas": [{"formula": "CaPdZn", "space_group": "Pnma", "share_of_atoms": 0.5, "formation_energy_eV_per_atom": -0.642, "structure_is_from": "the Materials Project"}, {"formula": "SrPdZn", "space_group": "P6_3/mmc", "share_of_atoms": 0.5, "formation_energy_eV_per_atom": -0.573, "structure_is_from": "Alexandria"}], "energy_above_that_mixture_meV_per_atom": 22}, "notes_on_the_results": {"notes": ["The formation energy is relative to fcc Sr (ferromagnetic in r²SCAN, unlike the real metal; the moments lower that metal by about 8 meV per Sr atom), fcc Ca, fcc Pd (ferromagnetic in r²SCAN, unlike the real metal; the moments lower that metal by about 10 meV per Pd atom) and hcp Zn.", "No lower state came from starting with parallel spins."]}, "run_times": {"relaxation_and_ground_state": ["The learned potential PET-MAD, first guess at the structure, which DFT may not use (6 atoms): 15 s on 4 vCPUs (AMD EPYC).", "r²SCAN single point, 5 runs (6 atoms): from 7 s (288 k-points, light settings) to 16 s (726 k-points) on 4 vCPUs (AMD EPYC), summing to 53 s.", "r²SCAN relaxation (6 atoms, 375 k-points, 5 steps): 19 s on 4 vCPUs (AMD EPYC).", "r²SCAN single point with band energies (6 atoms, 405 k-points, bands at 208 k-points): 16 s on 4 vCPUs (AMD EPYC).", "Together these used 6.9 vCPU-minutes."]}}